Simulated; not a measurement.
{"formula": "P2S7", "space_group": "P2_1/c", "property": "point defect", "of": {"defect": "F on S's site", "site": ["S", "4e", 0.4476, 0.0969, 0.6187]}, "method": {"name": "r²SCAN+rVV10 supercell at one k-point, searched from several starting structures in PBEsol, corrected for its size, and set against HSE06's band edges", "program": "VASP 6.6.1, with our DFT code for the band edges and the permittivity, and pydefect 0.10.1 for the correction"}, "notes": ["The remaining notes are on the crystal's structure and ground state.", "The gap in r²SCAN+rVV10 is typically 20 to 30% too narrow, by our tests."], "caution": "Some of these results are doubtful; see the notes after them.", "structure": {"cell": {"a": 6.506, "b": 10.755, "c": 12.64, "beta": 93.64}, "sites": [["P", "4e", 0.02, 0.1824, 0.1005], ["P", "4e", 0.3432, 0.7059, 0.8197], ["S", "4e", 0.0325, 0.6461, 0.8224], ["S", "4e", 0.0766, 0.2204, 0.9414], ["S", "4e", 0.1533, 0.6571, 0.1058], ["S", "4e", 0.2336, 0.0708, 0.1548], ["S", "4e", 0.2875, 0.6205, 0.3942], ["S", "4e", 0.404, 0.7404, 0.6605], ["S", "4e", 0.4476, 0.0969, 0.6187]], "relaxed_in": "r²SCAN+rVV10", "starting_structure": "a calculated one from the Materials Project"}, "values": {"host_band_gap_eV": 2.96, "stable_charges": [1, -1], "transition_levels": [{"charges": "+1/-1", "above_valence_band_eV": 1.64, "below_conduction_band_eV": 1.32}], "formation_energy_with_fermi_level_at_valence_band_top_eV": {"+1": -0.16, "0": 1.6, "-1": 3.12}, "formation_energy_with_fermi_level_in_mid_gap_eV": 1.32, "growth_for_these_energies": {"favours_the_defect": "most", "chemical_potentials_from_elements_at_0_K_eV": {"F": -3.33, "S": -0.04}, "in_equilibrium_with": ["solid P₄S₁₀ from the Materials Project", "solid PSF₃ (structure by analogy)"]}, "capture_of_a_carrier": {"charge_before": -1, "captures": "hole", "zero_phonon_line_eV": 1.53, "relaxation_energy_eV": 0.68, "mean_phonon_energy_meV": 29, "huang_rhys_factor": 23.8, "classical_barrier_to_nonradiative_capture_eV": 0.26, "emission_peak_if_radiative_eV": 0.84, "emission_width_at_300_K_eV": 0.46}}, "ground_state": {"method": "r²SCAN+rVV10", "program": "our DFT code", "energy_above_hull_meV_per_atom": 0, "magnetic_order": "none"}, "notes_on_the_results": {"notes": ["Charges from +1 to −1 were calculated, in a supercell of 72 atoms whose images lie 12.6 Å apart. There, at one mean-value k-point, away from Γ, VASP relaxed 13 defect structures with PBEsol, and then, with r²SCAN+rVV10, the best at each charge that the defect held. A relaxation stops, often at its first step in the second functional, once it is predicted to gain under 4 meV more in the first or 8 meV in the second, and that gain is counted. One that runs out of steps may have up to 50 meV left. The size correction (after Kumagai and Oba) uses a static permittivity of 4.6 to 6.9 by axis. Of three sites it is on the one that is lowest at a charge of +1, by 1.00 and 1.09 eV in PBEsol. Its other charges were started only there, and on another site its levels may differ. Of the seven sites that S has, only three were calculated.", "Aligned by the mean electrostatic potential, HSE06's valence-band top lies 0.37 eV below r²SCAN+rVV10's, and its conduction-band bottom 0.34 eV above r²SCAN+rVV10's, whose gap is 2.26 eV with the supercell's settings. Unless it is said below, a deep level stays put while those edges move, so its depth changes by that edge's shift.", "The level (+1/−1) takes more than one electron at once (negative U), and there the charge 0 lies 0.12 eV higher.", "At a charge of +1, it has 1 P at 1.57 Å, where S had 1 P at 1.92 Å, and lies 0.7 Å off the site. At a charge of −1, it has 1 P at 1.67 Å, where S had 1 P at 1.92 Å, and lies 1.1 Å off the site.", "At a charge of −1 the defect can capture a hole from the valence-band top, which frees 1.53 eV. The atoms then move, by 5.5 amu^½ Å in mass-weighted distance, and give 0.68 eV to phonons, so the emission peaks at 0.84 eV. Of that relaxation, 0.05 eV is the correction for the cell's size, mostly for the ions' polarisation beyond it. The motion and its forces are only those within the cell. By the forces that set off that motion, the phonons' mean energy is 29 meV, and so the Huang–Rhys factor is 24. That makes the band 0.33 eV wide at half its height in the cold, and 0.46 eV at 300 K. The two states' parabolas cross 0.26 eV up, which is the classical barrier to capture without light. Any error in HSE06's gap passes into these energies. This capture is at the level (0/−1), 1.53 eV above the valence-band top and 1.44 eV below the conduction-band bottom. That isn't among the levels above, since the state at a charge of 0 misses being stable by 0.12 eV where it comes nearest. In that state, with one unpaired electron and 80% of the atoms' spin on one P, one S and one F, it has 1 P at 1.65 Å, where S had 1 P at 1.92 Å, and lies 0.8 Å off the site. Stiff modes rule the phonons' mean energy, so the Huang–Rhys factor is a lower bound. In our tests in GaN, this method's emission peaks were 0.15 to 0.9 eV too low.", "F₂ is taken as no richer than at 1000 K and 1 bar, and all else is at 0 K. With the Fermi level less than 0.16 eV above the valence-band top its energy is below zero, so it would form until it had pushed the Fermi level back.", "Only the nearest neighbours are listed, so longer bonds may be left out. HSE06 often makes so wide a gap too narrow, by a few tenths of an eV or, in the widest, by over 2 eV, so levels may lie further from one edge or both than is given, and one just inside the true gap may be missed. The edges' error also passes into the formation energies of charged states, and of those with a shallow or localised carrier."], "on_the_method": {"known_error": "Twenty donors' levels were 0.15 eV from measured ones on average, but the seven deeper than 0.1 eV were 0.4 off and the worst 1.4; formation energies were 0.5 eV off for Schottky and Frenkel pairs, nearly all in halides, and a like calculation of neutral oxygen vacancies was 0.8 eV off."}}, "run_times": {"this_property": ["Our DFT code, r²SCAN single point (36 atoms, 12 k-points): 14 s on 4 vCPUs (AMD EPYC).", "Our DFT code, r²SCAN single point (36 atoms, 54 k-points): 11 s on 16 vCPUs (AMD EPYC).", "Our DFT code, r²SCAN single point with band energies, 3 runs (36 atoms, 12 k-points): from 10 s (bands at 9 k-points) to 25 s (bands at 61 k-points) on 16 vCPUs (AMD EPYC), summing to 51 s.", "Our DFT code, HSE06 single point with band energies (36 atoms, 8 k-points, bands at 2 k-points): 2.9 min on 32 vCPUs (AMD EPYC).", "Our DFT code, r²SCAN single point with band energies (36 atoms, 24 k-points, bands at 4 k-points): 12 s on 16 vCPUs (AMD EPYC).", "Our DFT code, r²SCAN DFPT Γ-point phonons, permittivity and Born charges with their ground state (36 atoms, 24 k-points, further k-points of its own for the field's response): 3.0 min on 16 vCPUs (AMD EPYC).", "pydefect, finite-size charge corrections, 13 runs: 2 to 3 s each on 4 vCPUs (AMD EPYC), summing to 35 s.", "Its runs, timed or not, include those on the perfect crystal, and any on an element, but not those behind its hull of competing phases."]}}